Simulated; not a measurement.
{"material": "monolayer ZrNCl on Pd(110)", "family": "contacts to monolayer semiconductors", "design": {"channel": "ZrNCl", "contact": "Pd", "face": "(110)"}, "system": "monolayer ZrNCl on Pd(110)", "channel": "ZrNCl", "contact": "Pd", "contact_structure": "fcc", "contact_face": "(110)", "method": "One unstrained sheet on a slab of the contact, relaxed in r²SCAN+rVV10 by our DFT code, with 0.1 eV of Gaussian smearing, from a structure that the learned potential PET-MAD had chosen and relaxed. The Fermi level and the electrostatic potential are from r²SCAN+rVV10 single points in our DFT code. The work of separation is from r²SCAN+rVV10 single points on the whole and its two parts, in our DFT code. The free sheet's HSE06 band edges, from our DFT code, with corrections for spin–orbit coupling and the k-mesh from r²SCAN+rVV10 in VASP 6.6.1 (our patched build), are placed by the electrostatic potential at the sheet's innermost atoms. The values are the cells' weighted mean. The sheet can shift the work function even of this contact's underside, so that is taken from a single point on each bare slab, with the contact's atoms left in place, in r²SCAN+rVV10 in our DFT code. The change in the vacuum level is counted from that bare underside too, so it includes any change that the sheet makes by moving the contact's top atoms.", "check_against_measurements": {"summary": "Against published spectra of 18 monolayers on clean conductors (such as those of Bruix et al.), hole barriers were 0.20 eV off (root mean square, and 0.64 at worst), and the change from one channel to another 0.13 eV off, while three monolayer transistors' electron barriers (Xing et al. and Liu et al.) were 0.16 to 0.63 eV under the calculated ones. The change from one contact to another is much less sure: in those spectra it was 0.23 eV off, no better than predicting no change (0.20), and in devices, mostly of thicker flakes that were calculated as one sheet, it was 0.34 eV off against 0.42, a gain that rests on one laboratory's series, with only 5 of 14 large calculated changes measured at half their size or more. One more measured contact gave no result, as its relaxation didn't settle. A later comparison, with one spectrum each of MoSSe, WSSe, PtTe₂, phosphorene, arsenene and PbI₂ (such as that of Sakano et al.), was worse: their hole barriers were 0.38 eV off (0.73 for phosphorene), and a change of channel 0.41 eV, against 0.73 for predicting none. Beyond those, only the dichalcogenides of Mo and W, PtSe₂, InSe and GaSe were compared. The other properties, the metallic compounds and most of the other contacts weren't.", "properties": {"electron barrier": {"bar": "missed, with an error of 0.23 eV in a change of contact in spectra, against 0.20 for predicting no change, though it met the bar in devices and, over all the spectra, for a change of channel", "least_change_taken_as_resolved": "0.45 eV"}, "hole barrier": {"bar": "missed, with an error of 0.23 eV in a change of contact in spectra, against 0.20 for predicting no change, though it met the bar in devices and, over all the spectra, for a change of channel", "least_change_taken_as_resolved": "0.45 eV"}}, "failed": {"a barrier's change between two contacts, against spectra": "an error in a change of 0.23 eV, against a bar of 0.40 and 0.20 for predicting no change, though it beat that against devices"}}, "limits": "This is an ideal, clean and static contact to an undoped sheet, unlike a metal that is evaporated straight onto one. The free sheet's edges are moved rigidly, which leaves out the contact's screening of the gap and the mixing of their states. Barriers read from transistors can be far lower. Only pure Fe, Co and Ni have spin, and no charge density wave is looked for, though a contact's free top layer can relax into one. A thin slab's work function and the change in its vacuum level swing with its thickness, and the sheet can settle differently on each slab. Here the two slabs' changes are 0.07 eV apart (1.3% of the work function).", "caution": "Some of these results are doubtful; see the notes after them.", "definitions": "The electron barrier is the sheet's conduction edge less the Fermi level, and the hole barrier the Fermi level less its valence edge. The spacing is between the two facing planes of atoms. The work of separation parts the two without letting either relax.", "free_sheet": {"structure": "β", "lattice_A": [3.604, 3.604], "ionisation_energy_eV": 7.379, "electron_affinity_eV": 4.498}, "values": {"electron_barrier_eV": 0.154, "hole_barrier_eV": 2.727, "work_function_of_slab_underside_eV": 4.942, "vacuum_level_change_on_adding_sheet_eV": -0.221, "rigid_work_of_separation_J_per_m2": 0.644, "spacing_between_outer_planes_A": 2.386}, "cells": [{"contact_thickness": "6 planes", "contact_strains": [0.0027, -0.0263], "area_A2": 146.2, "weight": 0.5, "values": {"electron_barrier_eV": 0.142, "hole_barrier_eV": 2.739, "work_function_of_slab_underside_eV": 4.901, "vacuum_level_change_on_adding_sheet_eV": -0.189, "rigid_work_of_separation_J_per_m2": 0.687, "spacing_between_outer_planes_A": 2.361}, "largest_force_eV_per_A": 0.013, "structure_from_learned_potential": {"cell_A": [[-1.802, 9.363, 0.0], [-14.415, -6.242, 0.0], [0.0, 0.0, 29.607]], "symbols": ["Zr", "Zr", "N", "N", "Cl", "Cl", "Zr", "Zr", "N", "N", "Cl", "Cl", "Zr", "Zr", "N", "N", "Cl", "Cl", "Zr", "Zr", "N", "N", "Cl", "Cl", "Zr", "Zr", "N", "N", "Cl", "Cl", "Zr", "Zr", "N", "N", "Cl", "Cl", "Zr", "Zr", "N", "N", "Cl", "Cl", "Zr", "Zr", "N", "N", "Cl", "Cl", "Zr", "Zr", "N", "N", "Cl", "Cl", "Zr", "Zr", "N", "N", "Cl", "Cl", "Zr", "Zr", "N", "N", "Cl", "Cl", "Zr", "Zr", "N", "N", "Cl", "Cl", "Zr", "Zr", "N", "N", "Cl", "Cl", "Pd", "Pd", "Pd", "Pd", "Pd", "Pd", "Pd", "Pd", "Pd", "Pd", "Pd", "Pd", "Pd", "Pd", "Pd", "Pd", "Pd", "Pd", "Pd", "Pd", "Pd", "Pd", "Pd", "Pd", "Pd", "Pd", "Pd", "Pd", "Pd", "Pd", "Pd", "Pd", "Pd", "Pd", "Pd", "Pd", "Pd", "Pd", "Pd", "Pd", "Pd", "Pd", "Pd", "Pd", "Pd", "Pd", "Pd", "Pd", "Pd", "Pd", "Pd", "Pd", "Pd", "Pd", "Pd", "Pd", "Pd", "Pd", "Pd", "Pd", "Pd", "Pd", "Pd", "Pd", "Pd", "Pd", "Pd", "Pd", "Pd", "Pd", "Pd", "Pd", "Pd", "Pd", "Pd", "Pd", "Pd", "Pd", "Pd", "Pd", "Pd", "Pd", "Pd", "Pd"], "positions_A": [[-18.612, 0.463, 20.801], [-16.81, 1.496, 18.2], [-18.614, 0.467, 18.606], [-16.806, 1.49, 20.345], [-18.613, 2.537, 22.602], [-18.62, 2.578, 16.302], [-20.411, 3.584, 20.798], [-18.605, 4.62, 18.194], [-20.414, 3.587, 18.605], [-18.606, 4.618, 20.341], [-20.413, 5.662, 22.6], [-20.424, 5.692, 16.329], [-15.003, 0.45, 20.801], [-13.196, 1.477, 18.197], [-15.007, 0.45, 18.604], [-13.2, 1.483, 20.342], [-15.005, 2.526, 22.602], [-15.021, 2.538, 16.297], [-16.805, 3.573, 20.804], [-15.007, 4.606, 18.201], [-16.805, 3.571, 18.612], [-15.001, 4.603, 20.346], [-16.808, 5.651, 22.603], [-16.798, 5.664, 16.33], [-18.608, 6.7, 20.799], [-16.797, 7.727, 18.199], [-18.611, 6.703, 18.606], [-16.8, 7.729, 20.343], [-18.61, 8.774, 22.601], [-18.629, 8.803, 16.317], [-13.2, 3.565, 20.8], [-11.4, 4.607, 18.197], [-13.201, 3.56, 18.6], [-11.403, 4.609, 20.342], [-13.203, 5.645, 22.605], [-13.196, 5.639, 16.316], [-15.0, 6.687, 20.808], [-13.202, 7.727, 18.208], [-14.995, 6.682, 18.618], [-13.198, 7.727, 20.352], [-15.006, 8.77, 22.605], [-14.993, 8.747, 16.33], [-9.598, 3.575, 20.801], [-7.806, 4.621, 18.189], [-9.599, 3.569, 18.606], [-7.803, 4.622, 20.34], [-9.604, 5.656, 22.602], [-9.595, 5.624, 16.301], [-11.396, 6.691, 20.804], [-9.6, 7.742, 18.199], [-11.395, 6.687, 18.608], [-9.601, 7.741, 20.344], [-11.4, 8.775, 22.607], [-11.389, 8.753, 16.329], [-13.198, 9.811, 20.808], [-11.404, 10.853, 18.2], [-13.195, 9.803, 18.618], [-11.4, 10.856, 20.348], [-13.206, 11.893, 22.604], [-13.185, 11.833, 16.297], [-5.998, 3.588, 20.8], [-4.198, 4.629, 18.198], [-6.0, 3.592, 18.606], [-4.195, 4.623, 20.342], [-6.002, 5.662, 22.6], [-6.003, 5.686, 16.298], [-7.799, 6.703, 20.798], [-6.001, 7.748, 18.19], [-7.801, 6.701, 18.602], [-6.0, 7.744, 20.339], [-7.801, 8.783, 22.601], [-7.805, 8.79, 16.319], [-9.596, 9.823, 20.805], [-7.8, 10.872, 18.2], [-9.596, 9.823, 18.61], [-7.798, 10.87, 20.343], [-9.602, 11.905, 22.604], [-9.595, 11.894, 16.316], [0.003, -0.012, 13.934], [-0.899, 4.664, 13.93], [-2.441, 1.067, 13.962], [-3.336, 5.763, 13.918], [-4.89, 2.191, 13.923], [-6.448, -1.355, 13.936], [-5.785, 6.885, 13.962], [-7.335, 3.356, 13.941], [-8.894, -0.19, 13.928], [-10.449, -3.761, 13.92], [-9.798, 4.478, 13.959], [-11.343, 0.936, 13.954], [-12.884, -2.661, 13.922], [-13.785, 2.018, 13.929], [-12.429, -5.008, 12.568], [-13.323, -0.325, 12.576], [-0.458, 2.33, 12.577], [-1.35, 7.014, 12.57], [-2.892, 3.428, 12.577], [-4.439, -0.134, 12.572], [-3.797, 8.125, 12.569], [-5.34, 4.562, 12.561], [-6.89, 1.002, 12.561], [-8.44, -2.558, 12.562], [-7.79, 5.684, 12.568], [-9.338, 2.14, 12.571], [-10.885, -1.422, 12.575], [-11.783, 3.245, 12.567], [-10.425, -3.79, 11.174], [-11.326, 0.892, 11.174], [-12.87, -2.675, 11.174], [-13.771, 2.006, 11.174], [-0.901, 4.681, 11.174], [-2.445, 1.115, 11.174], [0.0, 0.0, 11.174], [-3.346, 5.796, 11.174], [-4.891, 2.229, 11.174], [-6.435, -1.338, 11.174], [-5.792, 6.91, 11.174], [-7.336, 3.344, 11.174], [-8.88, -0.223, 11.174], [-9.781, 4.458, 11.174], [-8.43, -2.564, 9.744], [-9.331, 2.118, 9.744], [-10.875, -1.449, 9.744], [-11.776, 3.232, 9.744], [-13.321, -0.334, 9.744], [-0.45, 2.341, 9.744], [-12.42, -5.016, 9.744], [-1.351, 7.022, 9.744], [-2.896, 3.455, 9.744], [-4.44, -0.112, 9.744], [-3.797, 8.136, 9.744], [-5.341, 4.57, 9.744], [-6.886, 1.003, 9.744], [-7.786, 5.684, 9.744], [-6.435, -1.338, 8.316], [-7.336, 3.344, 8.316], [-8.88, -0.223, 8.316], [-9.781, 4.458, 8.316], [-11.326, 0.892, 8.316], [-12.87, -2.675, 8.316], [-10.425, -3.79, 8.316], [-13.771, 2.006, 8.316], [-0.901, 4.681, 8.316], [-2.445, 1.115, 8.316], [-1.802, 9.363, 8.316], [-3.346, 5.796, 8.316], [-4.891, 2.229, 8.316], [-5.792, 6.91, 8.316], [-4.44, -0.112, 7.0], [-5.341, 4.57, 7.0], [-6.886, 1.003, 7.0], [-7.786, 5.684, 7.0], [-9.331, 2.118, 7.0], [-10.875, -1.449, 7.0], [-8.43, -2.564, 7.0], [-11.776, 3.232, 7.0], [-13.321, -0.334, 7.0], [-0.45, 2.341, 7.0], [-12.42, -5.016, 7.0], [-1.351, 7.022, 7.0], [-2.896, 3.455, 7.0], [-3.797, 8.136, 7.0]]}, "structure_after_dft": {"cell_A": [[-1.802, 9.363, 0.0], [-14.415, -6.242, 0.0], [0.0, 0.0, 29.607]], "symbols": ["Zr", "Zr", "N", "N", "Cl", "Cl", "Zr", "Zr", "N", "N", "Cl", "Cl", "Zr", "Zr", "N", "N", "Cl", "Cl", "Zr", "Zr", "N", "N", "Cl", "Cl", "Zr", "Zr", "N", "N", "Cl", "Cl", "Zr", "Zr", "N", "N", "Cl", "Cl", "Zr", "Zr", "N", "N", "Cl", "Cl", "Zr", "Zr", "N", "N", "Cl", "Cl", "Zr", "Zr", "N", "N", "Cl", "Cl", "Zr", "Zr", "N", "N", "Cl", "Cl", "Zr", "Zr", "N", "N", "Cl", "Cl", "Zr", "Zr", "N", "N", "Cl", "Cl", "Zr", "Zr", "N", "N", "Cl", "Cl", "Pd", "Pd", "Pd", "Pd", "Pd", "Pd", "Pd", "Pd", "Pd", "Pd", "Pd", "Pd", "Pd", "Pd", "Pd", "Pd", "Pd", "Pd", "Pd", "Pd", "Pd", "Pd", "Pd", "Pd", "Pd", "Pd", "Pd", "Pd", "Pd", "Pd", "Pd", "Pd", "Pd", "Pd", "Pd", "Pd", "Pd", "Pd", "Pd", "Pd", "Pd", "Pd", "Pd", "Pd", "Pd", "Pd", "Pd", "Pd", "Pd", "Pd", "Pd", "Pd", "Pd", "Pd", "Pd", "Pd", "Pd", "Pd", "Pd", "Pd", "Pd", "Pd", "Pd", "Pd", "Pd", "Pd", "Pd", "Pd", "Pd", "Pd", "Pd", "Pd", "Pd", "Pd", "Pd", "Pd", "Pd", "Pd", "Pd", "Pd", "Pd", "Pd", "Pd", "Pd"], "positions_A": [[-18.61, 0.464, 20.748], [-16.811, 1.5, 18.145], [-18.612, 0.47, 18.568], [-16.804, 1.497, 20.297], [-18.607, 2.541, 22.552], [-18.62, 2.578, 16.284], [-20.411, 3.583, 20.745], [-18.606, 4.62, 18.141], [-20.414, 3.584, 18.567], [-18.607, 4.621, 20.294], [-20.406, 5.664, 22.552], [-20.436, 5.678, 16.294], [-15.004, 0.452, 20.742], [-13.193, 1.482, 18.144], [-15.007, 0.454, 18.558], [-13.2, 1.486, 20.296], [-15.002, 2.53, 22.551], [-15.011, 2.543, 16.267], [-16.806, 3.576, 20.748], [-15.004, 4.612, 18.148], [-16.804, 3.578, 18.569], [-15.0, 4.608, 20.299], [-16.805, 5.656, 22.551], [-16.804, 5.67, 16.301], [-18.608, 6.701, 20.742], [-16.797, 7.731, 18.143], [-18.612, 6.705, 18.562], [-16.802, 7.734, 20.293], [-18.604, 8.779, 22.55], [-18.64, 8.802, 16.282], [-13.2, 3.567, 20.745], [-11.393, 4.608, 18.146], [-13.199, 3.565, 18.56], [-11.4, 4.61, 20.299], [-13.202, 5.647, 22.555], [-13.175, 5.646, 16.284], [-15.001, 6.69, 20.752], [-13.2, 7.728, 18.152], [-14.998, 6.686, 18.574], [-13.198, 7.726, 20.304], [-15.006, 8.772, 22.553], [-14.992, 8.752, 16.302], [-9.598, 3.572, 20.753], [-7.802, 4.618, 18.146], [-9.599, 3.566, 18.575], [-7.802, 4.619, 20.302], [-9.601, 5.656, 22.557], [-9.591, 5.61, 16.279], [-11.397, 6.691, 20.75], [-9.595, 7.741, 18.151], [-11.392, 6.69, 18.569], [-9.599, 7.741, 20.303], [-11.4, 8.773, 22.559], [-11.368, 8.766, 16.296], [-13.2, 9.809, 20.755], [-11.402, 10.852, 18.152], [-13.197, 9.803, 18.578], [-11.401, 10.853, 20.306], [-13.206, 11.893, 22.556], [-13.184, 11.839, 16.284], [-5.996, 3.586, 20.75], [-4.198, 4.63, 18.147], [-5.996, 3.593, 18.571], [-4.193, 4.627, 20.298], [-5.995, 5.663, 22.555], [-5.999, 5.694, 16.277], [-7.798, 6.7, 20.749], [-6.0, 7.745, 18.142], [-7.8, 6.696, 18.57], [-5.999, 7.744, 20.298], [-7.795, 8.783, 22.555], [-7.808, 8.77, 16.29], [-9.596, 9.821, 20.753], [-7.798, 10.871, 18.15], [-9.593, 9.824, 18.574], [-7.797, 10.87, 20.302], [-9.598, 11.901, 22.558], [-9.581, 11.907, 16.288], [0.005, -0.009, 13.914], [-0.892, 4.664, 13.915], [-2.434, 1.07, 13.939], [-3.327, 5.771, 13.914], [-4.878, 2.206, 13.918], [-6.435, -1.338, 13.929], [-5.783, 6.876, 13.947], [-7.337, 3.341, 13.933], [-8.894, -0.201, 13.92], [-10.447, -3.764, 13.918], [-9.791, 4.49, 13.944], [-11.339, 0.938, 13.941], [-12.882, -2.653, 13.918], [-13.781, 2.019, 13.917], [-12.425, -5.005, 12.594], [-13.319, -0.323, 12.606], [-0.452, 2.331, 12.606], [-1.347, 7.014, 12.593], [-2.888, 3.432, 12.599], [-4.435, -0.132, 12.599], [-3.795, 8.12, 12.6], [-5.338, 4.56, 12.596], [-6.886, 1.003, 12.595], [-8.436, -2.555, 12.596], [-7.787, 5.684, 12.596], [-9.337, 2.137, 12.598], [-10.884, -1.425, 12.6], [-11.78, 3.248, 12.6], [-10.425, -3.79, 11.19], [-11.326, 0.892, 11.19], [-12.87, -2.675, 11.19], [-13.771, 2.006, 11.19], [-0.901, 4.681, 11.19], [-2.445, 1.115, 11.19], [0.0, 0.0, 11.19], [-3.346, 5.796, 11.19], [-4.891, 2.229, 11.19], [-6.435, -1.338, 11.19], [-5.792, 6.91, 11.19], [-7.336, 3.344, 11.19], [-8.88, -0.223, 11.19], [-9.781, 4.458, 11.19], [-8.43, -2.564, 9.806], [-9.331, 2.118, 9.806], [-10.875, -1.449, 9.806], [-11.776, 3.232, 9.806], [-13.321, -0.334, 9.806], [-0.45, 2.341, 9.806], [-12.42, -5.016, 9.806], [-1.351, 7.022, 9.806], [-2.896, 3.455, 9.806], [-4.44, -0.112, 9.806], [-3.797, 8.136, 9.806], [-5.341, 4.57, 9.806], [-6.886, 1.003, 9.806], [-7.786, 5.684, 9.806], [-6.435, -1.338, 8.369], [-7.336, 3.344, 8.369], [-8.88, -0.223, 8.369], [-9.781, 4.458, 8.369], [-11.326, 0.892, 8.369], [-12.87, -2.675, 8.369], [-10.425, -3.79, 8.369], [-13.771, 2.006, 8.369], [-0.901, 4.681, 8.369], [-2.445, 1.115, 8.369], [-1.802, 9.363, 8.369], [-3.346, 5.796, 8.369], [-4.891, 2.229, 8.369], [-5.792, 6.91, 8.369], [-4.44, -0.112, 7.088], [-5.341, 4.57, 7.088], [-6.886, 1.003, 7.088], [-7.786, 5.684, 7.088], [-9.331, 2.118, 7.088], [-10.875, -1.449, 7.088], [-8.43, -2.564, 7.088], [-11.776, 3.232, 7.088], [-13.321, -0.334, 7.088], [-0.45, 2.341, 7.088], [-12.42, -5.016, 7.088], [-1.351, 7.022, 7.088], [-2.896, 3.455, 7.088], [-3.797, 8.136, 7.088]]}}, {"contact_thickness": "7 planes", "contact_strains": [0.0027, -0.0263], "area_A2": 146.2, "weight": 0.5, "values": {"electron_barrier_eV": 0.166, "hole_barrier_eV": 2.715, "work_function_of_slab_underside_eV": 4.982, "vacuum_level_change_on_adding_sheet_eV": -0.254, "rigid_work_of_separation_J_per_m2": 0.6, "spacing_between_outer_planes_A": 2.411}, "largest_force_eV_per_A": 0.009, "structure_from_learned_potential": {"cell_A": [[-1.802, 9.363, 0.0], [-14.415, -6.242, 0.0], [0.0, 0.0, 31.013]], "symbols": ["Zr", "Zr", "N", "N", "Cl", "Cl", "Zr", "Zr", "N", "N", "Cl", "Cl", "Zr", "Zr", "N", "N", "Cl", "Cl", "Zr", "Zr", "N", "N", "Cl", "Cl", "Zr", "Zr", "N", "N", "Cl", "Cl", "Zr", "Zr", "N", "N", "Cl", "Cl", "Zr", "Zr", "N", "N", "Cl", "Cl", "Zr", "Zr", "N", "N", "Cl", "Cl", "Zr", "Zr", "N", "N", "Cl", "Cl", "Zr", "Zr", "N", "N", "Cl", "Cl", "Zr", "Zr", "N", "N", "Cl", "Cl", "Zr", "Zr", "N", "N", "Cl", "Cl", "Zr", "Zr", "N", "N", "Cl", "Cl", "Pd", "Pd", "Pd", "Pd", "Pd", "Pd", "Pd", "Pd", "Pd", "Pd", "Pd", "Pd", "Pd", "Pd", "Pd", "Pd", "Pd", "Pd", "Pd", "Pd", "Pd", "Pd", "Pd", "Pd", "Pd", "Pd", "Pd", "Pd", "Pd", "Pd", "Pd", "Pd", "Pd", "Pd", "Pd", "Pd", "Pd", "Pd", "Pd", "Pd", "Pd", "Pd", "Pd", "Pd", "Pd", "Pd", "Pd", "Pd", "Pd", "Pd", "Pd", "Pd", "Pd", "Pd", "Pd", "Pd", "Pd", "Pd", "Pd", "Pd", "Pd", "Pd", "Pd", "Pd", "Pd", "Pd", "Pd", "Pd", "Pd", "Pd", "Pd", "Pd", "Pd", "Pd", "Pd", "Pd", "Pd", "Pd", "Pd", "Pd", "Pd", "Pd", "Pd", "Pd", "Pd", "Pd", "Pd", "Pd", "Pd", "Pd", "Pd", "Pd", "Pd", "Pd", "Pd", "Pd", "Pd", "Pd"], "positions_A": [[-18.731, -2.473, 22.208], [-16.932, -1.431, 19.602], [-18.733, -2.478, 20.008], [-16.934, -1.43, 21.748], [-18.734, -0.394, 24.012], [-18.728, -0.4, 17.726], [-20.531, 0.649, 22.215], [-18.734, 1.688, 19.615], [-20.528, 0.644, 20.027], [-18.729, 1.688, 21.759], [-20.537, 2.732, 24.013], [-20.524, 2.709, 17.737], [-15.13, -2.463, 22.207], [-13.338, -1.415, 19.593], [-15.131, -2.47, 20.012], [-13.336, -1.416, 21.745], [-15.134, -0.38, 24.007], [-15.128, -0.41, 17.707], [-16.927, 0.653, 22.21], [-15.132, 1.705, 19.603], [-16.926, 0.649, 20.015], [-15.132, 1.705, 21.748], [-16.93, 2.736, 24.013], [-16.922, 2.714, 17.736], [-18.729, 3.772, 22.215], [-16.936, 4.815, 19.606], [-18.726, 3.764, 20.025], [-16.931, 4.817, 21.754], [-18.737, 5.856, 24.011], [-18.718, 5.798, 17.705], [-13.33, 0.666, 22.202], [-11.533, 1.713, 19.594], [-13.332, 0.664, 20.006], [-11.533, 1.71, 21.744], [-13.331, 2.748, 24.006], [-13.336, 2.757, 17.725], [-15.127, 3.786, 22.209], [-13.332, 4.837, 19.604], [-15.127, 3.786, 20.015], [-13.33, 4.835, 21.748], [-15.133, 5.867, 24.009], [-15.127, 5.858, 17.72], [-9.73, 0.669, 22.207], [-7.928, 1.702, 19.606], [-9.733, 0.674, 20.011], [-7.925, 1.696, 21.751], [-9.732, 2.744, 24.007], [-9.735, 2.783, 17.709], [-11.528, 3.792, 22.203], [-9.722, 4.829, 19.6], [-11.531, 3.795, 20.01], [-9.724, 4.826, 21.747], [-11.53, 5.869, 24.006], [-11.54, 5.901, 17.735], [-13.332, 6.915, 22.206], [-11.532, 7.957, 19.603], [-13.334, 6.919, 20.009], [-11.53, 7.951, 21.748], [-13.336, 8.99, 24.006], [-13.337, 9.014, 17.704], [-6.121, 0.655, 22.208], [-4.312, 1.681, 19.603], [-6.124, 0.656, 20.012], [-4.316, 1.687, 21.75], [-6.123, 2.73, 24.01], [-6.137, 2.742, 17.707], [-7.924, 3.779, 22.211], [-6.124, 4.81, 19.608], [-7.924, 3.778, 20.019], [-6.118, 4.807, 21.753], [-7.926, 5.856, 24.01], [-7.915, 5.869, 17.738], [-9.726, 6.908, 22.206], [-7.914, 7.934, 19.606], [-9.729, 6.912, 20.013], [-7.917, 7.936, 21.75], [-9.729, 8.981, 24.008], [-9.743, 9.01, 17.724], [-0.008, 0.033, 15.326], [-0.916, 4.693, 15.353], [-2.461, 1.152, 15.347], [-3.366, 5.822, 15.313], [-4.903, 2.24, 15.322], [-6.434, -1.352, 15.32], [-5.804, 6.924, 15.312], [-7.334, 3.334, 15.324], [-8.874, -0.256, 15.311], [-10.425, -3.829, 15.315], [-9.776, 4.417, 15.349], [-11.32, 0.867, 15.355], [-12.866, -2.664, 15.334], [-13.785, 1.984, 15.329], [-12.424, -5.018, 13.964], [-13.325, -0.336, 13.971], [-0.457, 2.361, 13.975], [-1.361, 7.027, 13.966], [-2.902, 3.466, 13.971], [-4.442, -0.102, 13.978], [-3.805, 8.164, 13.98], [-5.349, 4.577, 13.973], [-6.886, 0.996, 13.974], [-8.427, -2.589, 13.978], [-7.793, 5.675, 13.978], [-9.332, 2.106, 13.973], [-10.875, -1.457, 13.964], [-11.775, 3.209, 13.976], [-10.425, -3.79, 12.561], [-11.326, 0.892, 12.561], [-12.87, -2.675, 12.561], [-13.771, 2.006, 12.561], [-0.901, 4.681, 12.561], [-2.445, 1.115, 12.561], [0.0, 0.0, 12.561], [-3.346, 5.796, 12.561], [-4.891, 2.229, 12.561], [-6.435, -1.338, 12.561], [-5.792, 6.91, 12.561], [-7.336, 3.344, 12.561], [-8.88, -0.223, 12.561], [-9.781, 4.458, 12.561], [-8.43, -2.564, 11.152], [-9.331, 2.118, 11.152], [-10.875, -1.449, 11.152], [-11.776, 3.232, 11.152], [-13.321, -0.334, 11.152], [-0.45, 2.341, 11.152], [-12.42, -5.016, 11.152], [-1.351, 7.022, 11.152], [-2.896, 3.455, 11.152], [-4.44, -0.112, 11.152], [-3.797, 8.136, 11.152], [-5.341, 4.57, 11.152], [-6.886, 1.003, 11.152], [-7.786, 5.684, 11.152], [-6.435, -1.338, 9.754], [-7.336, 3.344, 9.754], [-8.88, -0.223, 9.754], [-9.781, 4.458, 9.754], [-11.326, 0.892, 9.754], [-12.87, -2.675, 9.754], [-10.425, -3.79, 9.754], [-13.771, 2.006, 9.754], [-0.901, 4.681, 9.754], [-2.445, 1.115, 9.754], [-1.802, 9.363, 9.754], [-3.346, 5.796, 9.754], [-4.891, 2.229, 9.754], [-5.792, 6.91, 9.754], [-4.44, -0.112, 8.311], [-5.341, 4.57, 8.311], [-6.886, 1.003, 8.311], [-7.786, 5.684, 8.311], [-9.331, 2.118, 8.311], [-10.875, -1.449, 8.311], [-8.43, -2.564, 8.311], [-11.776, 3.232, 8.311], [-13.321, -0.334, 8.311], [-0.45, 2.341, 8.311], [-12.42, -5.016, 8.311], [-1.351, 7.022, 8.311], [-2.896, 3.455, 8.311], [-3.797, 8.136, 8.311], [-2.445, 1.115, 7.0], [-3.346, 5.796, 7.0], [-4.891, 2.229, 7.0], [-5.792, 6.91, 7.0], [-7.336, 3.344, 7.0], [-8.88, -0.223, 7.0], [-6.435, -1.338, 7.0], [-9.781, 4.458, 7.0], [-11.326, 0.892, 7.0], [-12.87, -2.675, 7.0], [-10.425, -3.79, 7.0], [-13.771, 2.006, 7.0], [-0.901, 4.681, 7.0], [-1.802, 9.363, 7.0]]}, "structure_after_dft": {"cell_A": [[-1.802, 9.363, 0.0], [-14.415, -6.242, 0.0], [0.0, 0.0, 31.013]], "symbols": ["Zr", "Zr", "N", "N", "Cl", "Cl", "Zr", "Zr", "N", "N", "Cl", "Cl", "Zr", "Zr", "N", "N", "Cl", "Cl", "Zr", "Zr", "N", "N", "Cl", "Cl", "Zr", "Zr", "N", "N", "Cl", "Cl", "Zr", "Zr", "N", "N", "Cl", "Cl", "Zr", "Zr", "N", "N", "Cl", "Cl", "Zr", "Zr", "N", "N", "Cl", "Cl", "Zr", "Zr", "N", "N", "Cl", "Cl", "Zr", "Zr", "N", "N", "Cl", "Cl", "Zr", "Zr", "N", "N", "Cl", "Cl", "Zr", "Zr", "N", "N", "Cl", "Cl", "Zr", "Zr", "N", "N", "Cl", "Cl", "Pd", "Pd", "Pd", "Pd", "Pd", "Pd", "Pd", "Pd", "Pd", "Pd", "Pd", "Pd", "Pd", "Pd", "Pd", "Pd", "Pd", "Pd", "Pd", "Pd", "Pd", "Pd", "Pd", "Pd", "Pd", "Pd", "Pd", "Pd", "Pd", "Pd", "Pd", "Pd", "Pd", "Pd", "Pd", "Pd", "Pd", "Pd", "Pd", "Pd", "Pd", "Pd", "Pd", "Pd", "Pd", "Pd", "Pd", "Pd", "Pd", "Pd", "Pd", "Pd", "Pd", "Pd", "Pd", "Pd", "Pd", "Pd", "Pd", "Pd", "Pd", "Pd", "Pd", "Pd", "Pd", "Pd", "Pd", "Pd", "Pd", "Pd", "Pd", "Pd", "Pd", "Pd", "Pd", "Pd", "Pd", "Pd", "Pd", "Pd", "Pd", "Pd", "Pd", "Pd", "Pd", "Pd", "Pd", "Pd", "Pd", "Pd", "Pd", "Pd", "Pd", "Pd", "Pd", "Pd", "Pd", "Pd"], "positions_A": [[-18.731, -2.468, 22.17], [-16.925, -1.428, 19.568], [-18.73, -2.471, 19.989], [-16.931, -1.426, 21.722], [-18.732, -0.388, 23.979], [-18.707, -0.392, 17.715], [-20.533, 0.653, 22.176], [-18.731, 1.692, 19.573], [-20.529, 0.65, 20.0], [-18.73, 1.691, 21.727], [-20.536, 2.735, 23.978], [-20.524, 2.721, 17.733], [-15.129, -2.464, 22.176], [-13.333, -1.417, 19.565], [-15.128, -2.469, 19.999], [-13.332, -1.417, 21.724], [-15.131, -0.379, 23.98], [-15.122, -0.417, 17.708], [-16.928, 0.655, 22.173], [-15.127, 1.705, 19.57], [-16.924, 0.654, 19.994], [-15.13, 1.705, 21.724], [-16.931, 2.737, 23.981], [-16.902, 2.73, 17.719], [-18.731, 3.773, 22.178], [-16.933, 4.817, 19.571], [-18.728, 3.768, 20.002], [-16.932, 4.817, 21.727], [-18.736, 5.857, 23.979], [-18.716, 5.818, 17.718], [-13.329, 0.664, 22.172], [-11.53, 1.708, 19.563], [-13.331, 0.662, 19.994], [-11.53, 1.708, 21.721], [-13.328, 2.747, 23.978], [-13.337, 2.737, 17.714], [-15.128, 3.784, 22.175], [-13.33, 4.834, 19.57], [-15.126, 3.788, 19.996], [-13.329, 4.832, 21.724], [-15.13, 5.865, 23.981], [-15.115, 5.87, 17.712], [-9.728, 0.668, 22.173], [-7.927, 1.704, 19.569], [-9.729, 0.673, 19.996], [-7.921, 1.701, 21.722], [-9.725, 2.746, 23.977], [-9.736, 2.772, 17.719], [-11.528, 3.788, 22.169], [-9.722, 4.824, 19.564], [-11.531, 3.79, 19.992], [-9.724, 4.825, 21.718], [-11.524, 5.868, 23.976], [-11.551, 5.883, 17.718], [-13.33, 6.911, 22.174], [-11.531, 7.955, 19.569], [-13.33, 6.917, 19.996], [-11.527, 7.951, 21.722], [-13.329, 8.989, 23.979], [-13.333, 9.014, 17.707], [-6.12, 0.657, 22.168], [-4.311, 1.688, 19.566], [-6.124, 0.658, 19.987], [-4.316, 1.692, 21.72], [-6.119, 2.735, 23.976], [-6.126, 2.746, 17.705], [-7.923, 3.781, 22.174], [-6.12, 4.816, 19.571], [-7.922, 3.782, 19.998], [-6.117, 4.814, 21.724], [-7.922, 5.861, 23.976], [-7.922, 5.87, 17.733], [-9.726, 6.906, 22.168], [-7.915, 7.936, 19.565], [-9.729, 6.91, 19.988], [-7.919, 7.938, 21.718], [-9.721, 8.983, 23.975], [-9.755, 9.006, 17.712], [-0.013, 0.021, 15.303], [-0.912, 4.708, 15.324], [-2.461, 1.155, 15.314], [-3.368, 5.821, 15.299], [-4.899, 2.241, 15.294], [-6.425, -1.353, 15.289], [-5.805, 6.932, 15.293], [-7.333, 3.336, 15.291], [-8.862, -0.247, 15.296], [-10.413, -3.812, 15.3], [-9.768, 4.42, 15.31], [-11.315, 0.86, 15.326], [-12.87, -2.677, 15.316], [-13.772, 2.003, 15.312], [-12.421, -5.016, 13.974], [-13.321, -0.336, 13.978], [-0.456, 2.359, 13.98], [-1.357, 7.029, 13.975], [-2.899, 3.47, 13.978], [-4.439, -0.1, 13.981], [-3.805, 8.159, 13.98], [-5.346, 4.58, 13.976], [-6.882, 0.997, 13.975], [-8.422, -2.585, 13.979], [-7.788, 5.676, 13.981], [-9.33, 2.102, 13.978], [-10.872, -1.458, 13.975], [-11.771, 3.212, 13.98], [-10.425, -3.79, 12.569], [-11.326, 0.892, 12.569], [-12.87, -2.675, 12.569], [-13.771, 2.006, 12.569], [-0.901, 4.681, 12.569], [-2.445, 1.115, 12.569], [0.0, 0.0, 12.569], [-3.346, 5.796, 12.569], [-4.891, 2.229, 12.569], [-6.435, -1.338, 12.569], [-5.792, 6.91, 12.569], [-7.336, 3.344, 12.569], [-8.88, -0.223, 12.569], [-9.781, 4.458, 12.569], [-8.43, -2.564, 11.171], [-9.331, 2.118, 11.171], [-10.875, -1.449, 11.171], [-11.776, 3.232, 11.171], [-13.321, -0.334, 11.171], [-0.45, 2.341, 11.171], [-12.42, -5.016, 11.171], [-1.351, 7.022, 11.171], [-2.896, 3.455, 11.171], [-4.44, -0.112, 11.171], [-3.797, 8.136, 11.171], [-5.341, 4.57, 11.171], [-6.886, 1.003, 11.171], [-7.786, 5.684, 11.171], [-6.435, -1.338, 9.781], [-7.336, 3.344, 9.781], [-8.88, -0.223, 9.781], [-9.781, 4.458, 9.781], [-11.326, 0.892, 9.781], [-12.87, -2.675, 9.781], [-10.425, -3.79, 9.781], [-13.771, 2.006, 9.781], [-0.901, 4.681, 9.781], [-2.445, 1.115, 9.781], [-1.802, 9.363, 9.781], [-3.346, 5.796, 9.781], [-4.891, 2.229, 9.781], [-5.792, 6.91, 9.781], [-4.44, -0.112, 8.35], [-5.341, 4.57, 8.35], [-6.886, 1.003, 8.35], [-7.786, 5.684, 8.35], [-9.331, 2.118, 8.35], [-10.875, -1.449, 8.35], [-8.43, -2.564, 8.35], [-11.776, 3.232, 8.35], [-13.321, -0.334, 8.35], [-0.45, 2.341, 8.35], [-12.42, -5.016, 8.35], [-1.351, 7.022, 8.35], [-2.896, 3.455, 8.35], [-3.797, 8.136, 8.35], [-2.445, 1.115, 7.054], [-3.346, 5.796, 7.054], [-4.891, 2.229, 7.054], [-5.792, 6.91, 7.054], [-7.336, 3.344, 7.054], [-8.88, -0.223, 7.054], [-6.435, -1.338, 7.054], [-9.781, 4.458, 7.054], [-11.326, 0.892, 7.054], [-12.87, -2.675, 7.054], [-10.425, -3.79, 7.054], [-13.771, 2.006, 7.054], [-0.901, 4.681, 7.054], [-1.802, 9.363, 7.054]]}}], "notes_on_the_results": {"notes": ["in the slab's own method the sheet's conduction edge lies at −0.10 eV from the Fermi level, so with 0.1 eV of smearing electrons enter that band and hold the Fermi level there; the electron barrier uses HSE06's edge with its spin–orbit shift, which lies at +0.26 eV from that one", "some of the sheet's atoms lie about a bond's length from the contact's, so mixed states may lie in its gap"]}, "run_times": ["starting structure from the learned potential PET-MAD, 2 runs (162 to 176 atoms): 91 to 170 s each on 16 vCPUs (AMD EPYC, Intel Xeon).", "r²SCAN+rVV10 relaxation in our DFT code, 2 runs (162 to 176 atoms): 785 to 2,317 s each on 60 vCPUs (AMD EPYC, Intel Xeon).", "r²SCAN+rVV10 single point in our DFT code, 2 runs (162 to 176 atoms): 364 to 421 s each on 60 vCPUs (AMD EPYC).", "r²SCAN+rVV10 single points on the whole and its two parts in our DFT code, 2 runs (162 to 176 atoms): 566 to 780 s each on 60 vCPUs (AMD EPYC, Intel Xeon).", "single point in r²SCAN+rVV10, in our DFT code, 2 runs (84 to 98 atoms): 110 to 119 s each on 16 vCPUs (AMD EPYC)."]}